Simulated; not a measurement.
{"formula": "C16H14Br2N2", "space_group": "P2_1/c", "property": "effective masses", "method": {"name": "r²SCAN+rVV10 without spin–orbit coupling or phonons, as the bare bands' conductivity masses, averaged over each edge's carriers at 300 K", "program": "The DFT code and BoltzTraP2 26.3.1", "known_error": "We have no test on crystals of molecules or on bands as narrow as its electrons', whose masses depend strongly on the functional, and whose real carriers often hop as small polarons."}, "notes": ["A carrier's mass is the harmonic mean over directions.", "The distance to the next band is the least at one k-point, among the states within 0.1 eV of the edge.", "A density-of-states mass gives the effective density of states at 300 K, and can lie under the conductivity mass where a band isn't parabolic.", "Coordinates of k are in the reciprocal axes of the conventional cell.", "The remaining notes are on the crystal's structure and ground state.", "In a crystal of molecules, the gap in r²SCAN+rVV10 was typically 35 to 45% narrower than by G₀W₀ in our tests."], "values": {"electron_mass_mₑ": 14, "electron_masses_by_direction_mₑ": {"at 6° from c": 6.7, "along b": 27, "at 6° from the normal to the bc plane": 44}, "electron_density_of_states_mass_mₑ": 12, "effective_density_of_conduction_states_at_300_K_per_cm3": 1.1e+21, "conduction_bottom_at": "near k = (0.5, 0.33, 0)", "distance_to_the_next_conduction_band_eV": 0.0, "hole_mass_mₑ": 2.6, "hole_masses_by_direction_mₑ": {"at 3° from c": 1.4, "along b": 2.7, "at 3° from the normal to the bc plane": 29}, "hole_density_of_states_mass_mₑ": 2.7, "effective_density_of_valence_states_at_300_K_per_cm3": 1.1e+20, "valence_top_at": "Γ", "distance_to_the_next_valence_band_eV": 0.1}, "structure": {"cell": {"a": 13.656, "b": 7.329, "c": 7.119, "beta": 96.64}, "sites": [["C", "4e", 0.0265, 0.0804, 0.4602], ["C", "4e", 0.1612, 0.0689, 0.2898], ["C", "4e", 0.1709, 0.5435, 0.4587], ["C", "4e", 0.2152, 0.0338, 0.1276], ["C", "4e", 0.2259, 0.5757, 0.3101], ["C", "4e", 0.3143, 0.0849, 0.1411], ["C", "4e", 0.3248, 0.5255, 0.3294], ["C", "4e", 0.3694, 0.0583, 0.9918], ["H", "4e", 0.0275, 0.6875, 0.0843], ["H", "4e", 0.0797, 0.1395, 0.5712], ["H", "4e", 0.0928, 0.5754, 0.4433], ["H", "4e", 0.2039, 0.1388, 0.4094], ["H", "4e", 0.193, 0.6392, 0.1806], ["H", "4e", 0.3486, 0.1471, 0.2703], ["H", "4e", 0.4454, 0.1024, 1.0024], ["N", "4e", 0.0713, 0.026, 0.2942], ["Br", "4e", 0.4016, 0.5724, 0.1284]], "relaxed_in": "r²SCAN+rVV10", "starting_structure": "a measured one from the Crystallography Open Database"}, "ground_state": {"method": "r²SCAN+rVV10", "program": "dft", "energy_above_hull_meV_per_atom": 291, "magnetic_order": "none"}, "run_times": {"this_property": ["r²SCAN+rVV10 single point with band energies, 6 runs (68 atoms, 18 k-points): from 11 s (bands at 1 k-point) to 77 s (bands at 320 k-points) on 16 vCPUs (AMD EPYC), summing to 4.2 min.", "BoltzTraP2, band interpolation and Boltzmann transport (68 atoms, 10 bands, 358 irreducible k-points): 4 s on 4 vCPUs (AMD EPYC).", "Together these used 67 vCPU-minutes."]}}